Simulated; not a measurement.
{"formula": "HgCr2S4", "space_group": "Fd-3m", "property": "the optical frequencies, with the atoms that move in each", "method": {"name": "lattice dynamics at Γ, starting from the crystal as relaxed in SCAN", "program": "VASP 6.6.1", "run_in": "SCAN", "as_run": ["VASP calculated the vibrations at Γ from displacements in SCAN, for the relaxed crystal, in its magnetic order."], "in_general": "The harmonic frequencies at the zone centre of the primitive cell are calculated in the ground state's own method and magnetic order, for a metal or an insulator. They leave out the longitudinal shift, anharmonicity and the rest of the zone, so they can't show that a crystal is stable. Against 15 or more crystals' measurements, r²SCAN's and HSE06's highest frequency was typically 2 or 3% off, more if soft. Our DFT code gives the force constants, or VASP the forces on displaced atoms, from which our own scripts take them. The scripts impose the crystal's symmetry and the acoustic sum rule, and find the modes."}, "notes": ["VASP calculated the vibrations at Γ from displacements in SCAN, for the relaxed crystal, in its magnetic order."], "values": {"lowest_optical_vibration_at_Γ_in_cm⁻¹": 65, "highest_vibration_at_Γ_without_the_longitudinal_shift_in_cm⁻¹": 385}, "structure": {"origin_choice": 2, "cell": {"a": 10.269}, "sites": [["Hg", "8a", 0.125, 0.125, 0.125], ["Cr", "16d", 0.5, 0.5, 0.5], ["S", "32e", 0.2656, 0.2656, 0.2656]], "relaxed_in": "SCAN", "starting_structure": "a calculated one from the Materials Project"}, "notes_on_the_results": {"notes": ["Optical vibrations at Γ in cm⁻¹, each with the element that has the largest share of its kinetic energy: 65 (×3, 97% Hg), 73 (×3, 47% Hg), 134 (×3, 56% Cr), 208 (×2, 79% Cr), 236 (×3, 62% Cr), 240 (×3, 100% S), 257 (×2, 100% S), 273 (×3, 99% S), 295 (×2, 79% S), 298 (×3, 56% S), 306 (87% Cr), 320 (×3, 51% Cr), 335 (×3, 98% S), 362 (×3, 62% S), 379 (87% S), 385 (100% S). In a polar crystal these are the transverse frequencies.", "Each element's frequency in cm⁻¹, if one of its atoms moved in every primitive cell, all in step, with the other atoms held, as a root mean square over sites and directions: Hg 81, Cr 252 and S 283. The root mean square of all the frequencies at Γ, with the three acoustic ones as zero, is 255 cm⁻¹."]}, "run_times": {"this_calculation": ["VASP, SCAN forces in one displaced cell for Γ phonons, 6 runs (14 atoms, 5×5×5 k-mesh, spin-polarised): 12 to 18 min each on 16 vCPUs (AMD EPYC), summing to 93 min."]}}